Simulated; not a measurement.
{"formula": "Li3(NH)(NH2)", "space_group": "Pm", "property": "relaxed structure and formation energy", "method": {"name": "r²SCAN", "program": "dft", "known_error": "On compounds other than oxides and halides in our tests, it missed measured formation enthalpies by 0.06 eV per atom and volumes by 1.6% on average. Its competing phases and elements may have used any of our builds. Put on one zero, their energies agreed within 0.13 meV per atom in nine of ten, but about one magnetic run in fifty ended in another state."}, "notes": ["A learned potential took the relaxation's first steps, and DFT finished it. No distortion of lower symmetry was looked for, except any that an order of spins or orbitals brings, so the crystal may be unstable against one.", "The hull is built from a list of measured and predicted phases of these elements, in the same method. Most of those were relaxed by a learned potential and then loosely by DFT, which in a few left the potential's cell as it was.", "The formation energy leaves out zero-point energy, which matters with so much hydrogen, and in our tests those of compounds rich in N–H bonds lay 0.06 to 0.19 eV per atom below their measured enthalpies.", "A label such as Li1 counts that element's sites, in the structure's order.", "The formation energy is relative to bcc Li, N₂ molecules and H₂ molecules.", "Our list of phases has no other structure of this formula, so none was compared.", "The relaxed crystal is itself among the listed phases, one from the Materials Project.", "The gap in r²SCAN is typically 20 to 30% too narrow, by our tests."], "structure": {"cell": {"a": 3.689, "b": 3.401, "c": 5.17, "beta": 89.65}, "sites": [["Li", "1a", 0, 0, 0], ["Li", "1a", 0.1625, 0, 0.5655], ["Li", "1b", 0.5069, 0.5, 0.9179], ["N", "1a", 0.4734, 0, 0.213], ["N", "1b", 0.0298, 0.5, 0.7685], ["H", "1b", 0.8618, 0.5, 0.6101], ["H", "2c", 0.5776, 0.2315, 0.3139]], "relaxed_in": "r²SCAN", "before_relaxation": {"source": "a calculated one from the Materials Project", "space_group": "Pm", "cell": {"a": 3.729, "b": 3.46, "c": 5.143, "beta": 91.83}, "sites": [["Li", "1a", 0, 0, 0], ["Li", "1a", 0.1505, 0, 0.5584], ["Li", "1b", 0.5044, 0.5, 0.9222], ["N", "1a", 0.491, 0, 0.2184], ["N", "1b", 0.0211, 0.5, 0.7657], ["H", "1b", 0.8432, 0.5, 0.606], ["H", "2c", 0.5809, 0.2293, 0.3316]]}}, "values": {"formation_energy_eV_per_atom": -0.55, "energy_above_hull_meV_per_atom": 22, "cohesive_energy_eV_per_atom": 3.21, "band_gap_eV": 2.42, "gap_is_direct": false, "least_direct_gap_eV": 2.6, "density_g_per_cm3": 1.33, "volume_Å3_per_atom": 8.11, "magnetic_order": "none", "dimensions_of_bonding": 3, "is_polar": true, "nearest_neighbours_Å": {"N–H": 1.02, "Li–N": 1.93}, "neighbours": {"Li1": "4 N (1 at 2.07, 2 at 2.08 and 1 at 2.23 Å) [LiN₄ tetrahedron, angles 105 to 118°]", "Li2": "3 N (2 at 2.06 and 1 at 2.15 Å) [LiN₃ trigonal plane]", "Li3": "4 N (1 at 1.93, 1 at 2.07 and 2 at 2.29 Å) [LiN₄ tetrahedron, uneven bonds, angles 96 to 134°]", "N1": "2 H at 1.02 Å (101° apart) and 5 Li at 2.07 to 2.29 Å", "N2": "1 H at 1.03 Å and 6 Li at 1.93 to 2.08 Å", "H1": "1 N at 1.03 Å, facing 2 N at 3.03 Å (N–H···N 146°, beyond van der Waals contact)", "H2": "1 N at 1.02 Å, facing 1 N at 2.69 Å (N–H···N 126°)"}, "shortest_distances_of_other_pairs_Å": {"Li–Li": 2.32}, "lowest_mixture_of_other_formulas": [{"formula": "Li2NH", "space_group": "Pnma", "share_of_atoms": 0.5, "formation_energy_eV_per_atom": -0.582, "structure_is_from": "the Materials Project"}, {"formula": "LiNH2", "space_group": "I-4", "share_of_atoms": 0.5, "formation_energy_eV_per_atom": -0.563, "structure_is_from": "the Materials Project"}], "energy_above_that_mixture_meV_per_atom": 22}, "notes_on_the_results": {"notes": ["Through its 4 N, Li1 shares edges with 5 Li, and corners with 8 Li (Li–N–Li 90 to 169°). Through its 3 N, Li2 shares an edge with 1 Li, and corners with 12 Li (Li–N–Li 89 to 169°). Through its 4 N, Li3 shares edges with 4 Li, and corners with 10 Li (Li–N–Li 89 to 134°).", "No moments survive from a start with parallel spins.", "The band gap is indirect, from the zone-boundary point k = (0.5, 0, 0.5) to Γ. The least direct gap lies at Γ. Here k is in the reciprocal axes of the conventional cell."]}, "run_times": {"relaxation_and_ground_state": ["r²SCAN single point, 2 runs (8 atoms): 6 s (560 k-points) and 7 s (144 k-points, spin-polarised) on 4 vCPUs.", "r²SCAN relaxation (8 atoms, 144 k-points, 5 steps): 7 s on 4 vCPUs (Intel Xeon 6975P-C).", "r²SCAN single point with band energies, 3 runs (8 atoms, 144 k-points): from 3 s (bands at 20 k-points) to 11 s (bands at 252 k-points) on 4 vCPUs (Intel Xeon), summing to 18 s.", "Together these used 2.5 vCPU-minutes."]}}